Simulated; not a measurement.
{"formula": "CsHgSbTe3", "space_group": "Cmc2_1", "property": "orbital make-up of the electronic states", "method": {"name": "r²SCAN+rVV10, with Löwdin's projections of the states", "program": "our DFT code", "known_error": "In our tests on 61 crystals, our DFT code and VASP agreed within 0.05 eV on a centre and 1 point on a share nine times in ten, but another choice of orbitals often changes a share by 10 to 60% of itself, and typically moves a centre by 0.1 eV, or by 0.3 for an early metal's d and 0.7 for a metal's p."}, "notes": ["Our DFT code projects the states on free atoms' orbitals, made orthogonal by Löwdin's method, and our own script averages over energy, so counts and shares are approximate.", "A shell's centre is the mean energy of the middle 80% of its filled states, over all its element's atoms, and its marks are the means around their 10% and 90% points. Its count includes its share of the bonds, so a formally empty shell has one too.", "Energies are from the valence-band top, and states are counted down to −17 eV. A shell may have gaps between its marks, so its centre is a mean and needn't be a level. Weight in a distant band can pull a mark far out, and the centre too.", "The shares of the highest filled and the lowest empty state are means over any states that are degenerate with them. Those within 0.3 eV can differ, since a flatter band nearby can outweigh that state.", "The rest of the states lies in shells that aren't named, such as most elements' outer s, or in no orbital, as between the atoms. Most metals' empty p shells aren't projected on, so their neighbours' counts and shares take in part of that weight.", "The empty d shell of Cs isn't projected on, so the other atoms' shares take in part of that weight.", "These states are calculated without spin–orbit coupling, which would split Cs 5p, Hg 5d, Sb 5p and Te 5p.", "The remaining notes are on the crystal's structure and ground state.", "Without spin–orbit coupling, a narrow gap in r²SCAN+rVV10 of a compound of Sb, Te, Hg or Tl can be too wide as well as too narrow."], "structure": {"cell": {"a": 4.517, "b": 16.417, "c": 11.837}, "sites": [["Cs", "4a", 0, 0.2514, 0], ["Hg", "4a", 0, 0.4469, 0.4952], ["Sb", "4a", 0, 0.0058, 0.7424], ["Te", "4a", 0, 0.0584, 0.5076], ["Te", "4a", 0, 0.3695, 0.2858], ["Te", "4a", 0, 0.376, 0.7115]], "relaxed_in": "r²SCAN+rVV10", "starting_structure": "a calculated one, made by putting other elements into a structure from the Materials Project or the Crystallography Open Database and relaxing it with the learned potential PET-OMat"}, "values": {"filled_shells": {"Cs 5p": {"electrons_per_atom": 6.0, "centre_eV": -8.75, "lower_mark_eV": -9.0, "upper_mark_eV": -8.5}, "Hg 5d": {"electrons_per_atom": 10.0, "centre_eV": -6.91, "lower_mark_eV": -7.3, "upper_mark_eV": -6.5}, "Sb 5s": {"electrons_per_atom": 1.9, "centre_eV": -8.64, "lower_mark_eV": -12.0, "upper_mark_eV": -2.0}, "Sb 5p": {"electrons_per_atom": 2.7, "centre_eV": null, "lower_mark_eV": null, "upper_mark_eV": -1.8}, "Te 5s": {"electrons_per_atom": 1.9, "centre_eV": -10.72, "lower_mark_eV": -11.9, "upper_mark_eV": -6.9}, "Te 5p": {"electrons_per_atom": 4.6, "centre_eV": -1.97, "lower_mark_eV": -5.2, "upper_mark_eV": -0.6}}, "shares_within_0.3_eV_of_the_valence_band_top_percent": {"Te 5p": 78, "Sb 5s": 13, "Sb 5p": 4, "Hg 5d": 1, "the rest": 4}, "shares_within_0.3_eV_of_the_conduction_band_bottom_percent": {"Sb 5p": 49, "Te 5p": 23, "Te 5s": 3, "Sb 5s": 2, "Hg 5d": 1, "the rest": 22}, "shares_of_the_highest_filled_state_percent": {"Te 5p": 77, "Sb 5s": 15, "Sb 5p": 5, "Hg 5d": 1, "the rest": 2}, "shares_of_the_lowest_empty_state_percent": {"Sb 5p": 50, "Te 5p": 20, "Te 5s": 2, "Sb 5s": 2, "Hg 5d": 1, "the rest": 25}}, "ground_state": {"method": "r²SCAN+rVV10", "program": "our DFT code", "energy_above_hull_meV_per_atom": 0, "magnetic_order": "none"}, "notes_on_the_results": {"notes": ["Part of Sb 5p lies far down, among the s bands, which pull its lower mark down to −9.4 eV, and can pull its centre too, which comes out at −3.68 eV, so neither is given as a value.", "The highest energy at which Cs 5p holds most of the states is −8.57 eV, with no empty range between that and the next filled states."]}, "run_times": {"this_property": ["Our DFT code, r²SCAN+rVV10 single point with density of states (12 atoms, 147 k-points, 845-point k-mesh for the density of states): 84 s on 16 vCPUs (AMD EPYC)."]}}